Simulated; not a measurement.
{"formula": "MgCd4O5", "space_group": "I-4", "property": "surface energy and band edges", "of": {"face": "(1 0 1)", "terminations": ["CdO, with O at 0.65 Å beneath it as cut", "Cd, with O at 0.33 Å and Cd at 0.79 Å beneath it as cut"]}, "method": {"name": "r²SCAN on a slab", "program": "dft"}, "notes": ["The cut breaks 13.8 Cd–O (2.19 to 2.20 Å) bonds per nm², for the two new faces together.", "The slab's two sides differ, so its energy and stress are their means, and any pair of numbers is in the order of the terminations.", "The slab is bare and stoichiometric. A learned potential (PET-OMat) chose its cut.", "The remaining notes are on the crystal's structure and ground state.", "Another structure of this formula, one from Alexandria in space group I4/m, lies 56 meV per atom below the crystal.", "The gap of an oxide of Zn, Cd, In or tetravalent Sn in r²SCAN is often half the real one."], "caution": "Some of these results are doubtful; see the notes after them.", "structure": {"cell": {"a": 7.83, "c": 4.981}, "sites": [["Mg", "2a", 0, 0, 0], ["Cd", "8g", 0.1029, 0.2948, 0.5019], ["O", "2c", 0, 0.5, 0.25], ["O", "8g", 0.0898, 0.8146, 0.7725]], "relaxed_in": "r²SCAN", "starting_structure": "a calculated one, made by putting other elements into a structure from the Materials Project or the Crystallography Open Database and relaxing it with the learned potential PET-OMat", "slab": {"atoms": 50, "thickness_A": 21.0, "surface_cell": {"a": 6.07, "b": 6.07, "gamma": 80.3}}}, "values": {"mean_surface_energy_J_per_m2": null, "ionisation_energy_eV": null, "electron_affinity_eV": null}, "ground_state": {"method": "r²SCAN", "program": "dft", "energy_above_hull_meV_per_atom": 102, "magnetic_order": "none"}, "notes_on_the_results": {"notes": ["As cut, the slab has an electric field inside, from a polar cut or from charge that passes between its sides, and it wasn't relaxed. Another termination of this face needn't have one. Such a field tilts a slab's levels, and makes its energy depend on its thickness. So its figures are unreliable, and none is given as a value."], "on_the_method": {"known_error": "None applies, since it gives no value."}}, "run_times": {"this_property": ["The learned potential PET-OMat, first guess at the structure, which DFT may not use (10 atoms): 17 s on 4 vCPUs (AMD EPYC).", "The learned potential PET-OMat, screening and relaxations of candidate slabs, 4 runs (at most 128 atoms): from 66 s (1 face) to 14 min (15 faces) on 16 vCPUs (AMD EPYC), summing to 18 min.", "r²SCAN relaxation in a fixed cell, 3 runs (10 k-points, cell with vacuum): from 36 s (60 atoms, 4 steps) to 2.8 min (90 atoms, 5 steps) on 16 vCPUs, summing to 4.8 min.", "r²SCAN relaxation in a fixed cell (60 atoms, 10 k-points, cell with vacuum, 5 steps): 99 s on 4 vCPUs (Intel Xeon 6975P-C).", "r²SCAN single point, 7 runs: from 37 s (10 atoms, 200 k-points) to 5.2 min (60 atoms, 18 k-points, cell with vacuum) on 4 vCPUs, summing to 11 min.", "r²SCAN single point, 13 runs: from 21 s (60 atoms, 4 k-points, cell with vacuum) to 8.2 min (100 atoms, 42 k-points, cell with vacuum) on 16 vCPUs (Intel Xeon), summing to 31 min.", "r²SCAN single point with band energies, 2 runs (bands at 18 k-points, cell with vacuum): 2.8 min (90 atoms, 12 k-points) and 3.0 min (80 atoms, 18 k-points) on 16 vCPUs (Intel Xeon).", "r²SCAN single point with band energies (10 atoms, 6×6×6 k-mesh, bands at 1 k-point): 15 s on 4 vCPUs (Intel Xeon).", "HSE06 single point, 3 runs: from 36 s (10 atoms, 6×6×6 k-mesh) to 4.7 min (60 atoms, 8 k-points, cell with vacuum) on 16 vCPUs (Intel Xeon), summing to 9.0 min.", "Together these used 19 vCPU-hours.", "These runs were for 5 cuts of its faces together."]}}